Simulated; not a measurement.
{"property": "hyperfine couplings of a paramagnetic defect, as ESR and ENDOR would see them", "host": "crystalline InGaZnO₄, with Ga and Zn ordered in rows", "formula": "InGaZnO4", "defect": "Al on a site of Ga next to a vacancy of Ga", "symbol": "Al_Ga–v_Ga", "charge": -2, "spin_S": "1/2", "method": "Every coupling is calculated by DFT, and not measured, in the plane-wave PAW program VASP 6.6.1 (a patched build), with the tensors as in Szász, Hornos, Marsman and Gali (Phys. Rev. B 88, 075202). Each is under its method's name: the screened hybrid HSE06; DD-PBE0, an unscreened hybrid with a share of 1/ε∞ = 0.247 of exact exchange (with ε∞ from r²SCAN in our DFT code); the meta-GGA r²SCAN; or the GGA PBEsol. With less exact exchange a trapped carrier tends to spread further. The cell has 168 sites, on r²SCAN's lattice from our DFT code, with the Γ point alone, a cutoff of 405 eV and the PAW files Al_GW, Ga_d_GW, In_d, O and Zn_GW. The starting structure and the spin came from an earlier search over sites, shapes and spins, in r²SCAN and HSE06 in our DFT code. HSE06 relaxed it at that spin, aiming at forces under 0.05 eV/Å. Each method was then made self-consistent at that one structure and spin, from HSE06's orbitals. The contact term includes VASP's perturbative term for the core's polarisation at O, which VASP finds with a GGA's potential in every method. It leaves out the frozen core's polarisation at Al, Ga, In and Zn. The calculation is scalar-relativistic, with no spin–orbit coupling, and so has no g shift and no orbital term. It has no vibrations either. Nuclear spins, moments and abundances are from EasySpin's table, after Stone (IAEA INDC(NDS)-0658 and 0650). For Zn the quadrupole moment is from Stone's later table (INDC(NDS)-0833).", "lab_check": "For nuclei other than transition-metal guests' own, the method passed its check against 73 measured couplings of 45 centres: HSE06's median error in a coupling's size was 7%, with 65 within 30%. DD-PBE0's was 7%, r²SCAN's 10% and PBEsol's 19%. HSE06's median error in 16 measured quadrupole couplings' sizes was 8%, and 58 of 71 centres had the point group of their source's model. Signs weren't checked, and many of the measured values were read from abstracts or from others' tables. Another 8 measured centres have no finished calculation.", "known_error": "In tests in HSE06 on a few centres, the largest coupling of the atom with the most spin changed by up to 7% in a cell twice as large (5 centres, in SiC, AlN, Si₃N₄ and HfO₂), by up to 3% with a higher cutoff and finer grids (9 centres), and by under 1% when relaxed further (10). In the first two of those tests, weaker couplings changed by up to 11% and 6%. All of those were at the Γ point. For five more centres in smaller cells of InGaZnO₄, In₂O₃ and ZnO, three of them at a mean-value point, the higher cutoff and finer grids changed none by over 4%. In narrower gaps the spin reaches further, and the errors are larger: for Se⁺ in Si, in PBEsol, 512 sites on a mesh changed the nearest Si's coupling by about 20%, and a weaker one by over a factor of two. Each PAW file was tested on a few small radicals or free ions, against all-electron X2C in PySCF in the same functional, with the coupling's operator by our own code. Each isotope below has VASP's error in a for the worst test with s-like spin, and for the worst with pure p or d spin, whose a comes from polarisation alone, where there was such a test. Those errors are percentages of the all-electron HSE06 value, and a positive one lies on the side away from zero. With p or d spin, much of r²SCAN's and PBEsol's difference from HSE06 in a is this error in the core's treatment, so b and the atoms' spins compare the functionals more fairly. The field gradients weren't tested in that way. Quadrupole couplings of B, Zn, Ga, Ge and In may be somewhat off. Searching 61 defects again, with three times the random moves, found a lower state at 7 of their 183 stable charges (4%).", "definitions": "Couplings are for H = S·A·I, with the state's whole spin S, and include the sign of the isotope's magnetic moment. The isotropic part a is the contact term. The axial part b is half of the dipolar principal value of largest size, so an axial tensor has a + 2b along its axis and a − b across it. At g = 2, 28.0 MHz splits a line by 1 mT. Vzz is the electric field gradient's principal value of largest size, and η is |Vxx − Vyy|/|Vzz|. In the methods other than HSE06, b and Vzz are from the principal values whose axes lie nearest to HSE06's. An atom's spin is the net spin, in electrons, of all the space that is nearer to it than to any other atom, so a vacancy's is shared among its neighbours. The parts by angular momentum are those within its PAW sphere, which misses much of a diffuse orbital and can take in some of a neighbour's. Places are in Å from the defect's middle. They and the axes are in the Cartesian frame of the primitive cell below. A small v is a vacancy.", "notes": ["The quadrupole coupling of Al may be somewhat too small, through its PAW file."], "structure_in_HSE06": {"in_words": "One Al lies on a 5-fold site of Ga, with 5 O at 1.81 to 1.91 Å. A 5-fold site of Ga is empty, 3.16 Å from the Al.", "atoms_as_element_x_y_z_spin": ["Al 0.88 0.51 -1.21 -0.01", "O 0.92 0.53 0.60 0.14", "O -0.70 -0.41 -1.16 0.78", "O 2.38 -0.56 -1.22 0.00", "O 0.71 2.34 -1.20 0.00", "O 0.78 0.45 -3.12 0.04", "O -0.89 -0.51 3.34 0.00", "O -2.75 0.61 0.81 0.01", "O -0.83 -2.69 0.80 0.01"]}, "spin_on_all_atoms_by_element": {"HSE06": {"Al": -0.01, "Ga": 0.0, "In": 0.0, "O": 1.01, "Zn": 0.0}, "DD-PBE0": {"Al": -0.01, "Ga": 0.0, "In": 0.0, "O": 1.01, "Zn": 0.0}, "r²SCAN": {"Al": -0.01, "Ga": 0.0, "In": 0.0, "O": 1.0, "Zn": 0.02}, "PBEsol": {"Al": -0.01, "Ga": 0.0, "In": 0.0, "O": 0.97, "Zn": 0.04}}, "isotopes": {"²⁷Al": {"I": "5/2", "γ/2π_MHz/T": 11.103, "Q_barn": 0.1466, "natural_abundance_percent": 100.0, "tests_on_radicals": {"with s-like spin": {"all_electron_a_in_HSE06_MHz": 640, "VASP's_error_percent": {"HSE06": -1, "r²SCAN": -5, "PBEsol": 0}}, "with pure p spin": {"all_electron_a_in_HSE06_MHz": -118, "VASP's_error_percent": {"HSE06": 4, "r²SCAN": 11, "PBEsol": -4}}, "VASP's_error_in_b_in_HSE06_percent": 0}}, "¹⁷O": {"I": "5/2", "γ/2π_MHz/T": -5.774, "Q_barn": -0.0256, "natural_abundance_percent": 0.038, "tests_on_radicals": {"with s-like spin": {"all_electron_a_in_HSE06_MHz": -275, "VASP's_error_percent": {"HSE06": 3, "r²SCAN": 15, "PBEsol": 6}}, "with pure p spin": {"all_electron_a_in_HSE06_MHz": -58.8, "VASP's_error_percent": {"HSE06": 5, "r²SCAN": 69, "PBEsol": 19}}, "VASP's_error_in_b_in_HSE06_percent": 2}}, "¹¹⁵In": {"I": "9/2", "γ/2π_MHz/T": 9.386, "Q_barn": 0.77, "natural_abundance_percent": 95.71, "tests_on_radicals": {"with s-like spin": {"all_electron_a_in_HSE06_MHz": 3007, "VASP's_error_percent": {"HSE06": -3, "r²SCAN": 0, "PBEsol": 1}}, "with pure p spin": {"all_electron_a_in_HSE06_MHz": -489, "VASP's_error_percent": {"HSE06": -3, "r²SCAN": 2, "PBEsol": -2}}, "VASP's_error_in_b_in_HSE06_percent": 0}}, "⁶⁷Zn": {"I": "5/2", "γ/2π_MHz/T": 2.669, "Q_barn": 0.122, "natural_abundance_percent": 4.1, "tests_on_radicals": {"with s-like spin": {"all_electron_a_in_HSE06_MHz": 577, "VASP's_error_percent": {"HSE06": -2, "r²SCAN": -1, "PBEsol": 0}}, "VASP's_error_in_b_in_HSE06_percent": 3}}, "⁶⁹Ga": {"I": "3/2", "γ/2π_MHz/T": 10.248, "Q_barn": 0.171, "natural_abundance_percent": 60.108, "tests_on_radicals": {"with s-like spin": {"all_electron_a_in_HSE06_MHz": 1783, "VASP's_error_percent": {"HSE06": -1, "r²SCAN": -3, "PBEsol": 0}}, "with pure p spin": {"all_electron_a_in_HSE06_MHz": -310, "VASP's_error_percent": {"HSE06": 22, "r²SCAN": 31, "PBEsol": 5}}, "VASP's_error_in_b_in_HSE06_percent": -2}}}, "about_the_shells": "No symmetry was imposed on the runs. The approximate point group has those of the crystal's operations that keep the nearby atoms within 0.07 Å (0.2 Å in a flexible network, if its bonds match), and the main spins and their couplings within 15%, in HSE06 or on a mesh if one was run. Spins and tensors are averaged over it, since the supercell and its k-point often have less symmetry than the defect. Where they split like nuclei by more than that, the group found is too low. A shell is the nuclei of one element that lie about as far from the defect's middle and whose principal values match within about 5% of the largest, by symmetry or by chance. Its values are their mean, and its place, neighbours and axis are those of one of them. Only the defect's own atoms, those with the most spin and the most strongly coupled are given, and none that lies nearly as close to the defect's image in the next cell. The values are for one frozen structure, whose spin can be gathered on fewer atoms than ESR finds. A real centre that hops or tunnels between like distortions shows their average, and one on another of the host's sites may differ.", "approximate_point_group": "Cs", "shells": [{"nucleus": "²⁷Al", "count": 1, "role": "the defect's own", "place_Å": "0.88 0.51 -1.21", "from_the_nearest_atom_with_the_most_spin_Å": 1.83, "neighbours": "5 O at 1.81 to 1.91 Å", "spin_on_each_atom": {"HSE06": -0.013, "DD-PBE0": -0.013, "r²SCAN": -0.013, "PBEsol": -0.009}, "spin_in_its_sphere_in_HSE06": {"s": -0.003, "p": -0.007, "d": -0.004}, "isotropic_a_MHz": {"HSE06": -28.1, "DD-PBE0": -28.0, "r²SCAN": -27.7, "PBEsol": -23.0}, "axial_b_MHz": {"HSE06": 0.91, "DD-PBE0": 0.92, "r²SCAN": 0.57, "PBEsol": 0.47}, "principal_values_in_HSE06_MHz": [-29.0, -29.0, -26.3], "axis_of_b_in_HSE06": "0.87 0.50 0.03", "quadrupole_coupling_eQVzz/h_MHz": {"HSE06": 6.48, "DD-PBE0": 6.49, "r²SCAN": 5.4, "PBEsol": 4.94}, "η_in_HSE06": 0.94}, {"nucleus": "¹⁷O", "count": 1, "role": "the one with the most spin in HSE06", "place_Å": "-0.70 -0.41 -1.16", "neighbours": "1 Al at 1.83 Å and 2 Zn at 2.08 Å", "spin_on_each_atom": {"HSE06": 0.784, "DD-PBE0": 0.786, "r²SCAN": 0.664, "PBEsol": 0.509}, "spin_in_its_sphere_in_HSE06": {"s": 0.013, "p": 0.64}, "isotropic_a_MHz": {"HSE06": -58.0, "DD-PBE0": -57.3, "r²SCAN": -90.7, "PBEsol": -24.9}, "core's_part_of_a_in_HSE06_MHz": 102, "axial_b_MHz": {"HSE06": -119, "DD-PBE0": -120, "r²SCAN": -102, "PBEsol": -75.6}, "principal_values_in_HSE06_MHz": [-297, 62.1, 60.6], "axis_of_b_in_HSE06": "0.07 0.04 1.00", "quadrupole_coupling_eQVzz/h_MHz": {"HSE06": -11.8, "DD-PBE0": -11.8, "r²SCAN": -9.09, "PBEsol": -5.43}, "η_in_HSE06": 0.07}, {"nucleus": "¹⁷O", "count": 1, "place_Å": "0.92 0.53 0.60", "from_the_nearest_atom_with_the_most_spin_Å": 2.57, "neighbours": "1 Al at 1.81 Å and 2 Zn at 1.90 Å", "spin_on_each_atom": {"HSE06": 0.143, "DD-PBE0": 0.141, "r²SCAN": 0.205, "PBEsol": 0.219}, "spin_in_its_sphere_in_HSE06": {"s": 0.005, "p": 0.126}, "isotropic_a_MHz": {"HSE06": -29.4, "DD-PBE0": -29.3, "r²SCAN": -40.1, "PBEsol": -20.9}, "core's_part_of_a_in_HSE06_MHz": 20.2, "axial_b_MHz": {"HSE06": -23.9, "DD-PBE0": -23.7, "r²SCAN": -33.1, "PBEsol": -33.6}, "principal_values_in_HSE06_MHz": [-77.3, -5.6, -5.43], "axis_of_b_in_HSE06": "0.84 0.49 0.24", "quadrupole_coupling_eQVzz/h_MHz": {"HSE06": 3.17, "DD-PBE0": 3.17, "r²SCAN": 3.13, "PBEsol": 2.99}, "η_in_HSE06": 0.71}, {"nucleus": "¹⁷O", "count": 1, "place_Å": "0.78 0.45 -3.12", "from_the_nearest_atom_with_the_most_spin_Å": 2.61, "neighbours": "1 Al at 1.91 Å and 3 In at 2.21 to 2.24 Å", "spin_on_each_atom": {"HSE06": 0.038, "DD-PBE0": 0.038, "r²SCAN": 0.042, "PBEsol": 0.039}, "spin_in_its_sphere_in_HSE06": {"s": 0.001, "p": 0.036}, "isotropic_a_MHz": {"HSE06": -5.43, "DD-PBE0": -5.42, "r²SCAN": -5.36, "PBEsol": -0.4}, "core's_part_of_a_in_HSE06_MHz": 5.92, "axial_b_MHz": {"HSE06": -7.13, "DD-PBE0": -7.12, "r²SCAN": -7.54, "PBEsol": -6.4}, "principal_values_in_HSE06_MHz": [-19.7, 1.76, 1.65], "axis_of_b_in_HSE06": "0.74 0.42 -0.53", "quadrupole_coupling_eQVzz/h_MHz": {"HSE06": -0.99, "DD-PBE0": -0.99, "r²SCAN": -0.94, "PBEsol": -0.74}, "η_in_HSE06": 0.62}, {"nucleus": "¹¹⁵In", "count": 1, "place_Å": "-0.91 -0.53 -4.23", "from_the_nearest_atom_with_the_most_spin_Å": 3.08, "neighbours": "6 O at 2.16 to 2.24 Å", "spin_on_each_atom": {"HSE06": -0.002, "DD-PBE0": -0.002, "r²SCAN": -0.002, "PBEsol": -0.001}, "spin_in_its_sphere_in_HSE06": {"s": -0.001, "p": -0.002}, "isotropic_a_MHz": {"HSE06": -15.1, "DD-PBE0": -14.8, "r²SCAN": -11.1, "PBEsol": -11.6}, "axial_b_MHz": {"HSE06": -0.67, "DD-PBE0": -0.66, "r²SCAN": -0.54, "PBEsol": -0.32}, "principal_values_in_HSE06_MHz": [-16.4, -14.6, -14.3], "axis_of_b_in_HSE06": "0.37 0.22 0.90", "quadrupole_coupling_eQVzz/h_MHz": {"HSE06": 197, "DD-PBE0": 197, "r²SCAN": 189, "PBEsol": 192}, "η_in_HSE06": 0.52}, {"nucleus": "¹¹⁵In", "count": 2, "place_Å": "2.41 -0.51 -4.26", "from_the_nearest_atom_with_the_most_spin_Å": 4.4, "neighbours": "6 O at 2.15 to 2.23 Å", "spin_on_each_atom": {"HSE06": 0.0, "DD-PBE0": 0.0, "r²SCAN": 0.0, "PBEsol": 0.0}, "isotropic_a_MHz": {"HSE06": -11.2, "DD-PBE0": -10.8, "r²SCAN": -14.0, "PBEsol": -11.5}, "axial_b_MHz": {"HSE06": 0.52, "DD-PBE0": 0.52, "r²SCAN": 0.54, "PBEsol": 0.54}, "principal_values_in_HSE06_MHz": [-11.8, -11.7, -10.2], "axis_of_b_in_HSE06": "0.75 -0.44 -0.49", "quadrupole_coupling_eQVzz/h_MHz": {"HSE06": 159, "DD-PBE0": 159, "r²SCAN": 151, "PBEsol": 153}, "η_in_HSE06": 0.73}, {"nucleus": "⁶⁷Zn", "count": 2, "place_Å": "-0.88 -2.48 -1.18", "from_the_nearest_atom_with_the_most_spin_Å": 2.08, "neighbours": "5 O at 1.99 to 2.08 Å", "spin_on_each_atom": {"HSE06": -0.002, "DD-PBE0": -0.002, "r²SCAN": -0.001, "PBEsol": 0.005}, "spin_in_its_sphere_in_HSE06": {"s": -0.003, "p": -0.004, "d": 0.004}, "isotropic_a_MHz": {"HSE06": -9.68, "DD-PBE0": -9.59, "r²SCAN": -9.43, "PBEsol": -9.87}, "axial_b_MHz": {"HSE06": -0.46, "DD-PBE0": -0.46, "r²SCAN": -0.58, "PBEsol": -0.64}, "principal_values_in_HSE06_MHz": [-10.6, -9.26, -9.19], "axis_of_b_in_HSE06": "0.99 -0.14 -0.09", "quadrupole_coupling_eQVzz/h_MHz": {"HSE06": -16.7, "DD-PBE0": -16.8, "r²SCAN": -15.8, "PBEsol": -14.3}, "η_in_HSE06": 0.92}, {"nucleus": "⁶⁹Ga", "count": 2, "place_Å": "-2.55 2.35 1.22", "from_the_nearest_atom_with_the_most_spin_Å": 4.09, "neighbours": "4 O at 1.80 to 1.94 Å", "spin_on_each_atom": {"HSE06": 0.0, "DD-PBE0": 0.0, "r²SCAN": 0.0, "PBEsol": 0.0}, "isotropic_a_MHz": {"HSE06": -2.6, "DD-PBE0": -2.55, "r²SCAN": -3.55, "PBEsol": -4.88}, "axial_b_MHz": {"HSE06": 0.2, "DD-PBE0": 0.2, "r²SCAN": 0.15, "PBEsol": 0.14}, "principal_values_in_HSE06_MHz": [-2.96, -2.63, -2.2], "quadrupole_coupling_eQVzz/h_MHz": {"HSE06": -31.1, "DD-PBE0": -31.1, "r²SCAN": -29.7, "PBEsol": -28.9}, "η_in_HSE06": 0.51}], "agreement_between_methods": {"about": "Each is against HSE06. The overlap is 1 − Σ|s − s′|/Σ(|s| + |s′|) over all atoms, and is 1 where their spins are the same. The counts and the mean are over the shells above that have a principal value of 5 MHz or more in HSE06, and the mean is of the changes' sizes, in the principal value whose axis lies nearest to that of HSE06's largest. DD-PBE0 has nearly HSE06's share of exact exchange in this host, so their agreement is little test.", "DD-PBE0": {"overlap_of_the_atoms'_spins": 1.0, "shells_with_the_same_sign_of_a": "7 of 7", "same_strongest_shell": true, "mean_change_in_the_largest_principal_value_percent": 1}, "r²SCAN": {"overlap_of_the_atoms'_spins": 0.88, "shells_with_the_same_sign_of_a": "7 of 7", "same_strongest_shell": true, "mean_change_in_the_largest_principal_value_percent": 14}, "PBEsol": {"overlap_of_the_atoms'_spins": 0.73, "shells_with_the_same_sign_of_a": "7 of 7", "same_strongest_shell": true, "mean_change_in_the_largest_principal_value_percent": 20}}, "host_crystal": {"space_group": "P2/m", "primitive_cell_Å": ["6.6346 0.0248 0.0275", "-1.6479 2.8543 0.0000", "1.6985 0.9806 8.6074"], "supercell_matrix": [[-2, -3, 1], [0, 3, -1], [-1, -3, -1]], "nearest_image_Å": 13.2}, "run_times": ["a rough start in PBEsol or PBEsol+U, an HSE06 relaxation, and the couplings in HSE06 and then in the three other methods, in VASP (167 atoms): 10,654 s on 32 vCPUs (AMD EPYC)."]}